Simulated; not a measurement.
{"formula": "Tb4Ni13C4", "space_group": "Cmmm", "property": "Bader charges", "method": {"name": "r²SCAN, with Bader's analysis of the density", "program": "our DFT code", "known_error": "In our tests on ten compounds of lanthanides with 4f in the core, our DFT code's charge on the lanthanide was 0.03 to 0.08 e higher than VASP's, and no other element's differed by more."}, "notes": ["Sites are numbered by element in the order of the structure's list, and are given only where an element's atoms differ by 0.05 e or more.", "A Bader charge is not an oxidation state: in a salt it's usually smaller, and in an alloy it also counts how the atoms share the space.", "Our own script averages the atoms' charges, and gives any maximum of the density on a bond between two like atoms of a non-metal or metalloid to those atoms.", "Electrons between the atoms, as in an electride, count as an atom's unless the density has a maximum there.", "The remaining notes are on the crystal's structure and ground state.", "Tb is calculated as trivalent, with its 4f electrons held in the core, so their moment and levels are left out. Its PAW file is pslibrary's, regenerated with an added f projector that was set by agreement with VASP."], "structure": {"cell": {"a": 11.656, "b": 11.889, "c": 3.843}, "sites": [["Tb", "4g", 0.1528, 0, 0], ["Tb", "4i", 0, 0.3118, 0], ["Ni", "2c", 0.5, 0, 0.5], ["Ni", "4e", 0.25, 0.25, 0], ["Ni", "4g", 0.3775, 0, 0], ["Ni", "8q", 0.1079, 0.1769, 0.5], ["Ni", "8q", 0.1819, 0.3917, 0.5], ["C", "4f", 0.25, 0.25, 0.5], ["C", "4j", 0, 0.0571, 0.5]], "relaxed_in": "r²SCAN", "starting_structure": "a calculated one from the Materials Project"}, "values": {"mean_charges_e": {"Tb": 1.59, "Ni": -0.19, "C": -0.98}, "charges_of_unlike_sites_e": {"Tb1": 1.65, "Tb2": 1.52, "Ni1": -0.35, "Ni2": 0.03, "Ni3": -0.44, "Ni4": -0.14, "Ni5": -0.18, "C1": -1.09, "C2": -0.87}, "mean_basin_volumes_Å3": {"Tb": 15.4, "Ni": 12.9, "C": 9.3}}, "ground_state": {"method": "r²SCAN", "program": "our DFT code", "energy_above_hull_meV_per_atom": 4, "magnetic_order_without_4f_moments": "none"}, "run_times": {"this_property": ["Our DFT code, r²SCAN single point with Bader charges (21 atoms, 324 k-points): 48 s on 16 vCPUs (AMD EPYC)."]}}